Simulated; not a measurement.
{"formula": "Ti8Sn2Bi", "space_group": "C2/m", "property": "Bader charges", "method": {"name": "r²SCAN, with Bader's analysis of the density", "program": "our DFT code", "known_error": "In our tests on over 100 crystals, our DFT code's and VASP's mean charges of an element differed by 0.01 e in the median, and by about 0.3 e at most, in perchlorates, where our DFT code's match a calculation with all the electrons."}, "notes": ["Sites are numbered by element in the order of the structure's list, and are given only where an element's atoms differ by 0.05 e or more.", "A Bader charge is not an oxidation state: in a salt it's usually smaller, and in an alloy it also counts how the atoms share the space.", "Our own script averages the atoms' charges, and gives any maximum of the density on a bond between two like atoms of a non-metal or metalloid to those atoms.", "Electrons between the atoms, as in an electride, count as an atom's unless the density has a maximum there.", "The values leave out spin–orbit coupling.", "The remaining notes are on the crystal's structure and ground state.", "r²SCAN can give a metal moments that are too large, or that the real one lacks, and can choose the wrong order."], "values": {"mean_charges_e": {"Ti": 0.56, "Sn": -1.52, "Bi": -1.44}, "charges_of_unlike_sites_e": {"Ti1": 0.53, "Ti2": 0.6, "Ti3": 0.58, "Ti4": 0.53}, "mean_basin_volumes_Å3": {"Ti": 15.0, "Sn": 28.0, "Bi": 29.7}}, "structure": {"cell": {"a": 14.122, "b": 4.642, "c": 7.171, "beta": 119.08}, "sites": [["Ti", "4i", 0.0896, 0, 0.4527], ["Ti", "4i", 0.1823, 0, 0.8984], ["Ti", "4i", 0.3506, 0, 0.8033], ["Ti", "4i", 0.4691, 0, 0.2652], ["Sn", "4i", 0.294, 0, 0.3541], ["Bi", "2a", 0, 0, 0]], "relaxed_in": "r²SCAN", "starting_structure": "a calculated one from the Alexandria database"}, "ground_state": {"method": "r²SCAN", "program": "our DFT code", "energy_above_hull_meV_per_atom": 64, "magnetic_order": "antiferromagnetic"}, "run_times": {"this_property": ["Our DFT code, r²SCAN single point with Bader charges (22 atoms, 210 k-points, spin-polarised): 2.9 min on 16 vCPUs (Intel Xeon)."]}}